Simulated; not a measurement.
{"formula": "Sr6Cu3P5", "space_group": "P4_2mc", "property": "relaxed structure and formation energy", "method": {"name": "r²SCAN+rVV10", "program": "dft"}, "notes": ["A learned potential took the relaxation's first steps, and DFT finished it. No distortion of lower symmetry was looked for, except any that an order of spins or orbitals brings, so the crystal may be unstable against one.", "The hull is built from a list of measured and predicted phases of these elements, in the same method. Most of those were relaxed by a learned potential and then loosely by DFT, which in a few left the potential's cell as it was.", "In our tests the cohesive energies of 22 transition metals missed by 0.4 eV per atom on average, and a compound carries its elements' errors in proportion.", "A label such as Sr1 counts that element's sites, in the structure's order.", "The formation energy is relative to fcc Sr (ferromagnetic in r²SCAN+rVV10, unlike the real metal; the moments lower that metal by about 8 meV per Sr atom), fcc Cu and black P (measured enthalpies usually start from red P or else from white P, which lies higher).", "Our list of phases has no other structure of this formula, so none was compared.", "The gap in r²SCAN+rVV10 is typically 20 to 30% too narrow, by our tests."], "values": {"formation_energy_eV_per_atom": -0.95, "energy_above_hull_meV_per_atom": 123, "cohesive_energy_eV_per_atom": 3.94, "band_gap_eV": 1.23, "gap_is_direct": false, "least_direct_gap_eV": 1.31, "density_g_per_cm3": 3.57, "volume_Å3_per_atom": 28.94, "magnetic_order": "none", "dimensions_of_bonding": 3, "is_polar": true, "nearest_neighbours_Å": {"Cu–P": 2.13, "Sr–P": 2.87}, "neighbours": {"Sr1": "4 P (2 at 2.99 and 2 at 3.03 Å) [SrP₄ tetrahedron, angles 92 to 118°]", "Sr2": "5 P (2 at 2.87, 2 at 3.16 and 1 at 3.33 Å) [distorted SrP₅ trigonal bipyramid]", "Sr3": "4 P at 3.01 to 3.22 Å [SrP₄, with angles of 79 to 126°]", "Cu1": "2 P at 2.13 Å (174° apart)", "Cu2": "2 P at 2.18 and 2.20 Å (174° apart) and 1 Cu at 2.60 Å", "P1": "2 Cu at 2.20 Å (72° apart) and 5 Sr (4 at 3.22 and 1 at 3.33 Å)", "P2 and P3": "1 Cu at 2.13 to 2.18 Å and 5 Sr at 2.87 to 3.16 Å"}, "shortest_distances_of_other_pairs_Å": {"Sr–Cu": 3.42, "Sr–Sr": 3.82}, "lowest_mixture_of_other_formulas": [{"formula": "SrCuP", "space_group": "P6_3/mmc", "share_of_atoms": 0.643, "formation_energy_eV_per_atom": -0.964, "structure_is_from": "the Materials Project"}, {"formula": "Sr3P2", "space_group": "I-42d", "share_of_atoms": 0.357, "formation_energy_eV_per_atom": -1.271, "structure_is_from": "the Materials Project"}], "energy_above_that_mixture_meV_per_atom": 123}, "structure": {"cell": {"a": 9.901, "c": 8.265}, "sites": [["Sr", "2a", 0, 0, 0], ["Sr", "2c", 0, 0.5, 0.0589], ["Sr", "8f", 0.258, 0.3073, 0.7145], ["Cu", "2b", 0.5, 0.5, 0.4821], ["Cu", "4d", 0.3687, 0, 0.9416], ["P", "2c", 0, 0.5, 0.6563], ["P", "4d", 0.2212, 0, 0.746], ["P", "4e", 0.2852, 0.5, 0.9964]], "relaxed_in": "r²SCAN+rVV10", "before_relaxation": {"source": "a calculated one from the Alexandria database", "space_group": "P4_2mc", "cell": {"a": 9.962, "c": 8.338}, "sites": [["Sr", "2a", 0, 0, 0], ["Sr", "2c", 0, 0.5, 0.0606], ["Sr", "8f", 0.2585, 0.3066, 0.7167], ["Cu", "2b", 0.5, 0.5, 0.4833], ["Cu", "4d", 0.3663, 0, 0.9444], ["P", "2c", 0, 0.5, 0.6582], ["P", "4d", 0.2203, 0, 0.7458], ["P", "4e", 0.2842, 0.5, 0.9973]]}}, "notes_on_the_results": {"notes": ["Through its 4 P, Sr1 shares edges with 2 Sr, and corners with 12 Sr (Sr–P–Sr 92 to 165°). Through its 5 P, Sr2 shares edges with 8 Sr, and corners with 4 Sr (Sr–P–Sr 108 to 165°). Through its 4 P, Sr3 shares edges with 3 Sr, and corners with 10 Sr (Sr–P–Sr 88 to 166°). That count leaves out Cu.", "No moments survive from a start with parallel spins.", "The band gap is indirect, from X to Γ. The least direct gap lies at Γ."], "on_the_method": {"known_error": "On compounds with a large volume per atom in our tests, it missed measured formation enthalpies by 0.06 eV per atom and volumes by 1.7% on average. Its competing phases and elements may have used any of our builds. Put on one zero, their energies agreed within 0.13 meV per atom in nine of ten, but about one magnetic run in fifty ended in another state."}}, "run_times": {"relaxation_and_ground_state": ["The learned potential PET-MAD, first guess at the structure, which DFT may not use (28 atoms): 11 s on 4 vCPUs (AMD EPYC).", "r²SCAN+rVV10 single point, 2 runs (28 atoms): 12 s (3×3×3 k-mesh, spin-polarised) and 20 s (54 k-points) on 16 vCPUs.", "r²SCAN+rVV10 relaxation (28 atoms, 3×3×3 k-mesh, 4 steps): 18 s on 16 vCPUs (Intel Xeon).", "r²SCAN+rVV10 single point with band energies, 2 runs (28 atoms, 3×3×3 k-mesh): 30 s (bands at 32 k-points) and 34 s (bands at 17 k-points) on 16 vCPUs.", "Together these used 31 vCPU-minutes."]}}